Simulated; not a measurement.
{"formula": "RaNi2F6", "space_group": "P-31m", "property": "altermagnetism and spin splitting", "method": {"name": "r²SCAN+U (U = 2.4 eV on Ni)", "program": "dft", "known_error": "Its classing of a given order agreed with a second analysis for all 137 antiferromagnets in our tests, so it is as sure as the calculated order and structure."}, "notes": ["These values belong to the calculated collinear order, which may well not be the real one, and another order would have others.", "The values leave out spin–orbit coupling.", "The remaining notes are on the crystal's structure and ground state.", "Nearly all the compounds of Ra from which the hull is built are copies of like elements' compounds, so a missing competing phase is likelier than usual.", "In our tests on five chlorides and bromides, the gap in r²SCAN with a U was up to 1.5 eV too narrow. We have tested no fluoride, whose gap may be several eV too narrow.", "r²SCAN+U can choose the wrong magnetic order, or give one to a crystal that really has none."], "caution": "The crystal's structure or ground state is in some doubt; see the notes after the results.", "structure": {"cell": {"a": 5.337, "c": 5.768}, "sites": [["Ra", "1a", 0, 0, 0], ["Ni", "2d", "1/3", "2/3", 0.5], ["F", "6k", 0.3797, 0, 0.3044]], "relaxed_in": "r²SCAN+U (U = 2.4 eV on Ni)", "starting_structure": "a guess, made by putting other elements into another crystal's structure, with its cell estimated from like compounds, by learned potentials and a fit to DFT's volumes"}, "values": {"is_altermagnet": false, "largest_spin_moment_within_a_sphere_μB": 1.75}, "ground_state": {"method": "r²SCAN+U", "program": "dft", "energy_above_hull_meV_per_atom": 35, "magnetic_order": "antiferromagnetic", "kind_of_order_is_decided_in_this_method": false}, "notes_on_the_results": {"notes": ["In the calculated order, spins are opposed in all of the Ni–Ni pairs at 3.08 Å. The real crystal's pattern can be another.", "It isn't an altermagnet, since an inversion takes one spin's atoms to the other's, which makes the two spins' bands the same at every k-point. None of the orders that were searched is one.", "The remaining notes are on the crystal's structure and ground state.", "The magnetic order is undecided, since the lowest states are too close to rank with confidence.", "The gap depends on the order: in r²SCAN+U and on the same k-points, another state, with a net moment of 4.0 μB per formula unit, has a gap that is 0.28 eV narrower."]}}